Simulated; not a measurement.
{"formula": "Al2GeO5", "space_group": "P-1", "property": "point defect", "of": {"defect": "Al vacancy", "site": ["Al", "2i", 0.0446, 0.3177, 0.2971]}, "method": {"name": "HSE06 supercell at one k-point, with the atoms held where r²SCAN left them after a search in PBEsol, and corrected for its size", "program": "VASP 6.6.1, with our DFT code for the band gap and the permittivities, and pydefect 0.10.1 for the correction", "known_error": "This sort of defect wasn't checked systematically, but donors' levels deeper than 0.1 eV were 0.3 eV from measured ones on average, and anion vacancies' 0.5 eV; it binds localised holes less deeply than our study in r²SCAN, by up to 2 eV in the widest gaps."}, "notes": ["At a charge of −1 or above, the vacancy's holes can bond the anions around it in many ways. So further starting structures brought those anions together, or moved one towards the empty site. The most promising new structures, if any, were also relaxed in r²SCAN, and count where it finds them clearly lower. A still lower one isn't ruled out.", "Each charge's spin was chosen at a k-point that splits degenerate levels, and in PBEsol unless another came close there, so a higher one may be the true one. Only the nearest neighbours are listed, so longer bonds may be left out.", "The remaining notes are on the crystal's structure and ground state.", "The gap in r²SCAN is typically 20 to 30% too narrow, by our tests."], "caution": "Some of these results are doubtful; see the notes after them.", "structure": {"cell": {"a": 5.641, "b": 7.262, "c": 8.03, "alpha": 73.91, "beta": 89.86, "gamma": 78.86}, "sites": [["Al", "2i", 0.0446, 0.3177, 0.2971], ["Al", "2i", 0.1409, 0.9025, 0.3898], ["Al", "2i", 0.3392, 0.1078, 0.0885], ["Al", "2i", 0.4484, 0.7083, 0.6974], ["Ge", "2i", 0.2059, 0.7015, 0.066], ["Ge", "2i", 0.309, 0.2944, 0.6679], ["O", "2i", 0.048, 0.2918, 0.0597], ["O", "2i", 0.0583, 0.2833, 0.5475], ["O", "2i", 0.1367, 0.8826, 0.631], ["O", "2i", 0.1639, 0.8989, 0.159], ["O", "2i", 0.2519, 0.5117, 0.7326], ["O", "2i", 0.258, 0.4882, 0.2438], ["O", "2i", 0.3215, 0.1185, 0.3183], ["O", "2i", 0.3732, 0.1029, 0.8625], ["O", "2i", 0.4425, 0.7256, 0.4607], ["O", "2i", 0.4465, 0.7171, 0.9284]], "relaxed_in": "r²SCAN", "starting_structure": "a guess, made by putting other elements into another crystal's structure, and relaxing or resizing it with learned potentials"}, "values": {"host_band_gap_eV": 6.04, "stable_charges": null, "transition_levels": [{"charges": "+2/+1", "above_valence_band_eV": null, "below_conduction_band_eV": null}, {"charges": "+1/-1", "above_valence_band_eV": null, "below_conduction_band_eV": null}, {"charges": "-1/-2", "above_valence_band_eV": null, "below_conduction_band_eV": null}, {"charges": "-2/-3", "above_valence_band_eV": 2.63, "below_conduction_band_eV": 3.41}]}, "ground_state": {"method": "r²SCAN", "program": "our DFT code", "energy_above_hull_meV_per_atom": 0, "magnetic_order": "none"}, "notes_on_the_results": {"notes": ["Charges from +3 to −3 were calculated, in a supercell of 96 atoms whose images lie 9.8 Å apart. There, at one mean-value k-point, away from Γ, VASP relaxed 63 defect structures with PBEsol, and then, with r²SCAN, the best at each charge that the defect held. A relaxation stops, often at its first step in the second functional, once it is predicted to gain under 4 meV more in the first or 8 meV in the second, and that gain is counted. One that runs out of steps may have up to 50 meV left. The size correction (after Kumagai and Oba) uses a static permittivity of 8.0 to 9.1 by axis. Of three sites it is on the one that is lowest at a charge of −3, by 0.10 and 0.48 eV in PBEsol. Its other charges were started only there, and on another site its levels may differ. Of the four sites that Al has, only three were calculated.", "VASP then ran HSE06 on four of the defect's structures and on the perfect cell, with the atoms held. Those are the states that were stable in r²SCAN or might become so. The valence-band top is the perfect cell's highest level, moved by r²SCAN's step from its k-point to the true top, and the gap of 6.0 eV is HSE06's by our DFT code.", "The study in r²SCAN has these doubts. At a charge of −1 the second hole comes out 1.74 eV less deep than the first, but from plain r²SCAN, which tends to spread such carriers. So that charge may well lie lower, and its energy and levels aren't settled. By this method a hole also traps itself in the perfect crystal, by 0.68 eV, so no more than the rest of its depth binds it to the defect. Whether a charge more positive than −1 is stable isn't known, since that turns on an energy that this method can't give. The hybrid ran only on its structures, so a level beside a charge of −1 isn't settled here either.", "A hybrid can put a charge's structures and spins in another order than r²SCAN does, and tends to favour bonds between anions. So any other one that r²SCAN had relaxed was to be repeated too, if by r²SCAN's differences of energy it would come within 0.2 eV of being stable in HSE06, within 0.5 eV at a charge that HSE06 hadn't yet run, or within 0.8 eV where it has more such bonds than r²SCAN's choice. That added five runs, at a charge of +1, 0 and −2. By those, the charge of +1 comes out stable too. Three further states at a charge of +3 and 0 were left out, since r²SCAN holds their carriers only loosely. One of them may be stable all the same.", "As the Fermi level rises through the gap, the defect's charge seems to go from +2 to +1, then −1, then −2, then −3. (+2/+1) isn't settled, and came out 0.77 eV above the valence-band top and 5.27 eV below the conduction-band bottom. (+1/−1) isn't settled: at a charge of 0, a further hole may well be held like the one before it, but this method can't show by how much. Whatever that state's energy, the charges +1 and −1 cross 1.44 eV above the valence-band top and 4.60 eV below the conduction-band bottom, so the acceptor level is at least that deep. The charge of +1 may not be stable at all, since the state at a charge of 0 may lie lower. (−1/−2) isn't settled, and came out 1.73 eV above the valence-band top and 4.31 eV below the conduction-band bottom. (−2/−3) lies 2.63 eV above the valence-band top and 3.41 eV below the conduction-band bottom.", "Counting from the valence-band top, the study from r²SCAN's energies, in the same gap, has (+2/−1) unsettled at 1.07 eV; (−1/−2) unsettled at 1.63 eV; (−2/−3) at 3.38 eV. That study's energy at a charge of −2 isn't plain r²SCAN's, whose self-interaction tends to spread a carrier. The trapped hole's energy is taken from its orbital, as calculated in the same structure without that carrier. Not all of that study's levels are settled.", "At a charge of −3, its 6 nearest O (at first 1.85 to 1.97 Å away) move about 0.2 Å outwards. At a charge of −2, with one unpaired electron and 76% of the atoms' spin on one O, its 6 nearest O (at first 1.85 to 1.97 Å away) move about 0.15 Å outwards. At a charge of −1, with two unpaired electrons and 58% of the atoms' spin on two O, its 6 nearest O (at first 1.85 to 1.97 Å away) move about 0.15 Å outwards. At a charge of +1, one O atom nearby moves 1.7 Å, into the empty site, and then has 2 O at 1.41 to 1.55 Å. At a charge of +2, with one unpaired electron and 82% of the atoms' spin on two O, one O atom nearby moves 2.2 Å, into the empty site, and then has 2 O at 1.47 Å.", "At a charge of +2, HSE06 leaves a force of 1.5 eV/Å, net of any in the perfect cell, on an atom, so that state might gain up to some tenths of an eV by relaxing. With self-interaction taken out, the study in r²SCAN traps a hole 3.38 eV from the valence-band top, at a charge of −2. Methods can differ by half an eV or more on such a carrier, even on one structure.", "HSE06 often makes so wide a gap too narrow, by a few tenths of an eV or, in the widest, by over 2 eV, so levels may lie further from one edge or both than is given, and one just inside the true gap may be missed."]}, "run_times": {"this_property": ["Our DFT code, r²SCAN single point (32 atoms, 36 k-points): 13 s on 16 vCPUs (Intel Xeon).", "Our DFT code, HSE06 single point with band energies (32 atoms, 18 k-points, bands at 1 k-point): 76 s on 16 vCPUs (Intel Xeon).", "Our DFT code, r²SCAN single point with band energies (32 atoms, 60 k-points, bands at 4 k-points): 10 s on 16 vCPUs (Intel Xeon).", "Our DFT code, r²SCAN DFPT Γ-point phonons, permittivity and Born charges with their ground state (32 atoms, 36 k-points, further k-points of its own for the field's response): 1.8 min on 16 vCPUs (AMD EPYC).", "pydefect, finite-size charge corrections, 85 runs: 2 to 4 s each on 4 vCPUs, summing to 3.2 min.", "Its runs, timed or not, include those on the perfect crystal, and the semilocal search for the defect's structures."]}}